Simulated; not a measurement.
{"film": "Al3Sc", "face": "Al₃Sc(111)", "precursor": "Sc(acac)3", "co_reactants": ["Al(CH3)2Cl", "H2"], "abbreviations": {"Hacac": "acetylacetone (enol), C5H8O2", "acac": "acetylacetonate, C5H7O2"}, "about": "A calculated cycle of thermal atomic layer deposition (ALD), in growth on one face of the film itself, so it says nothing of nucleation on another material. Its values are calculated, and use a measurement only where they say so. The precursor and the process may never have been tried, and volatility wasn't calculated. * marks an adsorbed species, (g) a gas and (s) a solid. Formulas show which atoms are joined, and no multiple bonds.", "caveat": "In rev-vdW-DF2's tests of this slab with Cl, CO and an adatom, a finer k-mesh than the energies' moved an energy of adsorption by up to 0.03 eV (2.3%), a wider cell (where the site was the same) by 0.04 eV (2.8%), and more held layers by 0.11 eV (7.6%), where the percentages are of those energies' mean size.", "series": ["Thermal ALD on Al₃Sc(111) with Al(CH3)2Cl and then H2, in which the metal's precursor changes", "Thermal ALD on Al₃Sc(111) from Sc(acac)3, in which the co-reactant changes", "Thermal ALD from Sc(acac)3 and Al(CH3)2Cl and then H2, in which the film or its face changes"], "conditions": "Sc(acac)3 at 10 Pa for 2 s, then Al(CH3)2Cl at 100 Pa for 10 s, then H2 at 100 Pa for 10 s, each followed by 5 s in vacuum. Single Al(CH3)2Cl units are in equilibrium with larger molecules, which are taken to land as such units with no barrier.", "method": {"slab": "The slab was cut from the crystal at rev-vdW-DF2's lattice (a = 4.094 Å), and is 7.3 Å thick, with its lowest 50% of atoms held and Al and Sc outermost. In rev-vdW-DF2 it had the lowest surface energy of 9 endings of 5 low-index faces that aren't polar, each in its smallest cell, at chemical potentials midway between those of the film's equilibria with its two neighbouring solids.", "dft": "Plane-wave PAW DFT in our DFT code. Each adsorbed fragment and each step was calculated alone on a slab about 11 to 14 Å wide. Learned potentials proposed poses and paths, and rev-vdW-DF2 gave the structures and the adsorbates' harmonic vibrations. r²SCAN+rVV10, optB88-vdW and RPBE are single points on those. optB88-vdW is close kin to rev-vdW-DF2, so their agreement shows little. RPBE has no dispersion, and can leave a molecule unbound on those structures, which acts as a false barrier to its landing, so its kinetics means little for bulky precursors.", "network": "The steps were listed by rule: the loss of each ligand, the scissions of small fragments, chosen transfers of H and of ligands, and the ways to volatile products. A step outside that list may be faster. A metal complex or silane that any of our cycles doses is taken only in the pose in which it lands, even where a step makes it on the face. Some have a form that is lower by 0.2 to about 2 eV, so such a step can be far too slow. A larger ligand breaks down only by the one or two routes that a rough search with the learned potential PET-MAD found easiest, and takes H in one order. That choice matters: for one Ru precursor, adding other cycles' carbon fragments cut the growth 7 to 600 times, and the precursor's own deposition thousands of times. The co-reactant by itself runs on all this cycle's steps, which depend on the precursor's ligands, so its own deposit, and whether growth counts as self-limited, can differ greatly between cycles on one face.", "rates": "Harmonic transition-state theory, on the adsorbates' own modes less a saddle's lowest, with those under 50 cm⁻¹ raised to that, and ideal gases with their full entropy. There's no tunnelling, and equivalent paths count once. Diffusion and a molecule's landing in its adsorbed state are assumed to have no barrier. An atom joins or leaves a solid, with no barrier, as a bare adatom. On a flat face a lone one usually lies well above the solid, so the last ligand may leave more easily at a real step or island. A metal atom can also do so with one of the face's O, as at a kink, and in a further run with one halogen. Either can give etching, which may or may not be real. Where DFT's layers of a compound film's own elements, or of Al or Zn, gather into islands, atoms also pass straight between those and the solids, which can speed etching as well as growth, though a step's values are a lone adatom's. Other atoms first have to leave theirs.", "simulation": "Our own mean-field rate equations, with 15 sites a nm² and nothing fitted to measurements, ran from the clean face for up to 100 cycles. Residues can go on building up for thousands, so even a growth that isn't marked as still changing may later fall, or stop. By-products never return, one with a metal, Si or B but no C or H leaves no faster than its vapour pressure in that functional allows (where it isn't also a reactant, and the calculated solids and 100 Pa of O2 can make it up; RPBE's is often many powers of ten above the others', and can give false etching), and the face keeps its structure. In a cycle, residues stay on top and block the face, and a solid that their chemical potentials favour is only noted. The precursor was also run by itself, on the steps that all its cycles on this face share, and once more with its metal's carbides, nitrides, oxides and phosphides free to grow and one atomic layer of the film within reach. Any carbon of its own can also become graphite, with no barrier, in a third such run, and in no other. In those three its own O, and its N except on a nitride, are crowded as its other fragments are. No other solid has a surface of its own, so the model can miss the growth of an oxide that ends a real window. The cycles ended sooner only where they repeated exactly, or were very slow to integrate. Any others are marked as still changing if their deposit varied by over 5% plus 0.005 atoms a nm² in the last 30, unless they swing. A swing's mean can depend on the time steps. The metal and each calculated compound of the film's two elements can grow, with no barrier to nucleation or to mixing, though a bare metal atom reaches a compound only through its pure solid, and one atomic layer of the earlier film can react in each cycle, or in the whole of a reactant's run by itself. Many windows rest on that depth. Bare foreign adatoms that are under 1e-20 a site name no solid, unless the face also holds islands of them, or bare carbon chains.", "crowding": "A fragment's binding weakens as in DFT's layers of it, or of one with the same two or more atoms other than H, and steeply beyond the densest, which a small cell can make too sharp for a large ligand. Any other, and NH3, is raised by the layer's spreading pressure times its van der Waals footprint, and if it's volatile by at most its binding. Any attraction in DFT's layers is left out, unless single atoms gather into islands. A gas with a calculated vapour pressure counts as volatile above 1e-4 Pa, a sharp switch that can itself start or stop the growth. Only this cycle's own layers lend their curves, so another cycle on this face may crowd the same fragment differently. A molecule that may lie on top of the layer takes almost no room, so one that evaporates slowly can pile up past a layer. A metal complex's saddle is raised as its reactants are, and any other by the mean of its two sides. There are no hydrogen bonds between unlike species, so NH3 and H2O are hindered too much. In 5678 of our rev-vdW-DF2 calculations of a fragment or a saddle in a layer of another, made after this rule was chosen, the mean rise was 0.52 eV, and 0.80 eV by this rule, whose mean error was 0.50 eV (77% of the rises' mean size). 40% of those layers were of O, CO, Cl or F, and 75% on pure metals. A full layer can jam, since a step's products need their whole size in it, which can give a false lack of growth. Growth can be very sensitive to those sizes: making one residue 7% smaller cut one cycle's a hundredfold, and giving fragments that differ only in H their own sizes, in place of one, moved some onsets by over 200 K, in several functionals alike. The model also assumes that H crowds only H, that bare metal atoms crowd only each other, that a co-reactant's own O, N, halogen, Si, B, Al or Zn species crowd only each other (but for O beside a halide or oxide precursor), and that all the rest crowd each other. In DFT's layers those groups do crowd each other. The assumption stands in for a real layer's defects and for reactions on top of it, so the groups' amounts can add up to more than a real face holds. One further run has a single group. Where a layer was calculated in two cells, and its lone fragment binds more strongly in the wider one than in the narrower, that gain is left out, as is any smaller repulsion."}, "checks_against_measurements": ["This model missed our pass mark against published processes (70% of each outcome right, and temperatures within 50 K, better than guessing their median and 75% in order). So did an earlier version, whose cases guided its changes. It ran at its own doses, on flat faces, and is fitted to no case, but wasn't built blind to any. Growth counted, self-limited or not, at any temperature that the paper tried, unless one foreign solid stayed favoured. The figures are rev-vdW-DF2's. Its new cases are too few for a pass. Of 6 processes that grew the metal, it grew it in 3, but all of those are just old cases with one more dose. In 6 that grew an oxide or a nitride, it grew no metal, but nothing else either. For 7 precursors, its temperatures of decomposition were a mean 219 K from the published ones (42% of the absolute temperature; +162 K with its sign), or 120 K (23%; +40 K) if their carbon can become graphite, against 85 K for guessing their median. Many of the published ones are only upper bounds, and one is disputed. On the old cases, which are no test of the changes, it grew the metal in 19 of the 24 that did (RPBE in 4, and rev-vdW-DF2 in 2 if every adsorbate crowds every other), and wrongly in 3 of the 11 that didn't. It was off by 78 K (16%; +58 K) in 18 lowest reported temperatures of growth, against 47 K for guessing, and by 267 K (50%; +255 K) in 8 of decomposition, or 126 K (24%; +37 K) with graphite, against 86 K. Temperatures outside 50 to 650 °C count as those ends, and without graphite 9 of the 15 precursors didn't decompose below 650 °C. Most of the processes that grew the metal burn the ligands of Ru, Rh or Ir, and none confirms the model's growth from a chloride, or of a silicide or an aluminide.", "Against the tabulated enthalpies of 26 whole reactions of 12 precursors (halides, carbonyls and RuO₄), for each molecule of precursor, the mean absolute error was 1.57 eV (47% of the mean size) in rev-vdW-DF2, 1.59 (47%) in r²SCAN+rVV10, 1.94 (57%) in optB88-vdW and 1.76 (52%) in RPBE. Every one was too far uphill in every method, so the methods' spread doesn't show this error. VASP repeated three of them in all but RPBE, and was a further 0.05 to 0.36 eV uphill (2% to 13% of the error). In rev-vdW-DF2, 93 differences between them of over 0.3 eV (5.1 on average) were 15% off, and 95% had the right sign. So rev-vdW-DF2 missed our pass mark (0.5 eV and 15%). For 3 that burn two precursors' ligands, the mean absolute error was 5.53 eV (8.9% of the mean size) in rev-vdW-DF2, 4.46 (7.1%) in r²SCAN+rVV10, 5.67 (9.1%) in optB88-vdW and 4.88 (7.8%) in RPBE. So rev-vdW-DF2 missed our pass mark (the same).", "Against 15 barriers of small molecules on Ru, Rh, Ir and NiAl, derived from measurements (three are those of functionals that match molecular beams, one of them RPBE), the mean absolute error was 0.41 eV (46% of the mean size) in rev-vdW-DF2, 0.50 (55%) in r²SCAN+rVV10, 0.35 (39%) in optB88-vdW and 0.16 (18%) in RPBE. On average rev-vdW-DF2 put the 7 from the gas 0.56 eV (77%) too low, the 5 splittings on the surface 0.29 eV (31%) too low and the 3 recombinations 0.28 eV (22%) too high. In rev-vdW-DF2, 29 differences between them of over 0.2 eV (0.87 on average) were 58% off, and 86% had the right sign. So rev-vdW-DF2 missed our pass mark (0.2 eV and 25%, with differences under 50% off and 85% right in sign). RPBE met it. Trends between faces are barely tested. No measured case had a halogen, a precursor or a large ligand, or was on Mo or a silicide.", "Against 9 binding energies of H, O and small molecules on Ru, Rh and Ir, derived from measurements, the mean absolute error was 0.33 eV (29% of the mean size) in rev-vdW-DF2, 0.49 (43%) in r²SCAN+rVV10, 0.33 (29%) in optB88-vdW and 0.29 (25%) in RPBE. In rev-vdW-DF2, all of them were too strong. RPBE's error is mostly that of NH₃ and two alkanes, which it binds too weakly or not at all. In rev-vdW-DF2, 7 differences between them of over 0.2 eV (0.61 on average) were 25% off, and 100% had the right sign. So rev-vdW-DF2 missed our pass mark (0.2 eV and 25%, with differences under 50% off and 85% right in sign). Trends between faces are barely tested. No measured case had a halogen, a precursor or a large ligand, or was on Mo or a compound."], "this_network": {"fragments": 86, "steps": {"with a saddle": 123, "with no saddle on their lowest proposed path": 4, "with an estimated top": 2, "dropped, since a fragment of theirs falls apart by itself": 1}, "layers": 16}, "how_steps_are_given": "Each functional's list is the reaction energy and the barrier (electronic, in eV), and log10 of the rate constant per second at 200, 300 and 400 °C. All are for the bare face, and count from reactants that lie apart, so crowding changes them. A rate is the constant times each reactant's coverage, and a landing's is for one site at its dose's pressure. The bonds and the prefactor are rev-vdW-DF2's, and the prefactor goes with the electronic barrier at 300 °C. The lists of fastest steps rank only scissions, chosen transfers and desorption, and not additions or most other reverse steps, which may be faster.", "cycle": {"simulation": "rev-vdW-DF2's at 400 °C", "outcome": "no growth of Al3Sc, with solid Sc2O3 favoured; the co-reactant by itself, from the clean face, goes on depositing its own metal", "route": "A closed route for one unit of film, which doesn't run at any useful rate. It's pieced together from the commonest steps in any of that simulation's cycles, with a preference for taking up a co-reactant and for ordinary by-products. On balance this route takes up no H2.", "net": {"reaction": "Sc(acac)3(g) + 3 [Al(CH3)2Cl]2(g) → Al3Sc(s) + 3 Al(acac)Cl2(g) + 4 CH3CCH(g) + 10 H2(g)", "electronic energy, and free energy at 200, 300 and 400 °C with each gas at 1 bar, in eV": {"rev-vdW-DF2": [13.62, 4.41, 2.88, 1.35], "r²SCAN+rVV10": [15.06, 5.85, 4.32, 2.79], "optB88-vdW": [14.14, 4.93, 3.4, 1.87], "RPBE": [13.09, 3.88, 2.35, 0.81]}, "agreement": "The functionals agree on the sign at 300 °C, where they differ by up to 1.97 eV, or 61% of its mean size.", "by_other_methods": {"about": "Enthalpy at 298 K, partly from measurement. The gases and the solid's free atoms are in each method, in Gaussians, with rev-vdW-DF2's vibrations. The atoms condense by their elements' measured enthalpies of sublimation (CRC Handbook, 2000), and a compound forms from its elements in rev-vdW-DF2. It has no spin–orbit coupling, whose lowering of a heavy atom would put deposition further downhill. No rate or simulation uses it. Against the tabulated enthalpies of 12 reductions of gaseous halides and oxides by H₂, the mean absolute error was 0.46 eV (20% of the mean size) in ωB97M-V, 0.55 (23%) in ωB97M(2) and 0.35 (15%) in CCSD(T). So ωB97M-V missed our pass mark (0.5 eV and 15%). On the 26 reactions by which the slabs' methods were checked, the mean absolute error was 0.72 eV (21% of the mean size) in ωB97M-V, 0.85 (25%) in ωB97M(2) and 0.32 (9.4%) in CCSD(T). On the 3 that burn ligands, the mean absolute error was 1.68 eV (2.7% of the mean size) in ωB97M-V, 1.68 (2.7%) in ωB97M(2) and 0.32 (2.1%) in CCSD(T) (on the 1 that gave a value). No scored case had Rh or Ir.", "enthalpy_at_25_°C_eV": {"ωB97M-V": 13.24, "ωB97M(2)": 12.99}}}, "doses": [{"dose": "Sc(acac)3", "sum": "Sc(acac)3(g) + 2 Al* → 2 Al(acac)* + Sc(CH3C(O)CHC(CH2)O)* + 1/2 H2(g)", "steps": [{"step": "Sc(acac)3(g) → Sc(acac)3*", "rev-vdW-DF2": [-2.92, 0.0, 3.6, 3.6, 3.6], "r²SCAN+rVV10": [-3.1, 0.0, 3.6, 3.6, 3.6], "optB88-vdW": [-3.14, 0.0, 3.6, 3.6, 3.6], "RPBE": [0.71, 0.71, -13.2, -11.9, -10.9]}, {"step": "Sc(acac)3* → Sc(acac)2* + acac*", "note": "Its top is the highest of several saddles.", "rev-vdW-DF2": [0.02, 0.54, 7.2, 8.2, 8.9], "r²SCAN+rVV10": [0.1, 0.72, 5.4, 6.7, 7.6], "optB88-vdW": [0.08, 0.58, 6.9, 7.9, 8.7], "RPBE": [0.12, 0.24, 10.4, 10.9, 11.2], "bonds_at_the_saddle": "Sc–O 3.33 Å", "log10_prefactor": 13.0}, {"step": "Sc(acac)2* → Sc(acac)* + acac*", "rev-vdW-DF2": [0.62, 0.76, 5.5, 7.0, 8.0], "r²SCAN+rVV10": [0.66, 0.83, 4.8, 6.4, 7.5], "optB88-vdW": [0.67, 0.76, 5.5, 7.0, 8.0], "RPBE": [-0.34, 0.06, 13.0, 13.1, 13.1], "bonds_at_the_saddle": "Sc–C 3.26 Å", "log10_prefactor": 13.7}, {"step": "Sc(acac)* → Sc(CH3C(O)CHC(CH2)O)* + H*", "rev-vdW-DF2": [-0.04, 0.79, 5.6, 6.8, 7.6], "r²SCAN+rVV10": [-0.03, 0.86, 4.8, 6.2, 7.1], "optB88-vdW": [-0.05, 0.79, 5.6, 6.8, 7.6], "RPBE": [0.51, 1.2, 1.2, 3.2, 4.6], "bonds_at_the_saddle": "C–H 1.49 Å", "log10_prefactor": 13.8}, {"step": "Al* + acac* → Al(acac)*", "times": "2", "note": "Its top is the highest of several saddles.", "rev-vdW-DF2": [0.1, 0.86, 3.0, 4.5, 5.6], "r²SCAN+rVV10": [0.09, 1.14, 0.0, 2.1, 3.5], "optB88-vdW": [0.13, 0.85, 3.1, 4.6, 5.7], "RPBE": [-0.4, 1.3, -1.6, 0.7, 2.4], "bonds_at_the_saddle": "Al–C 3.24 Å", "log10_prefactor": 12.1}, {"step": "2 H* → H2*", "times": "1/2", "note": "Its top is the highest of several saddles.", "rev-vdW-DF2": [0.59, 1.05, 2.3, 4.3, 5.6], "r²SCAN+rVV10": [0.71, 1.14, 1.3, 3.5, 4.9], "optB88-vdW": [0.6, 1.1, 1.8, 3.8, 5.2], "RPBE": [0.52, 1.03, 2.5, 4.4, 5.8], "bonds_at_the_saddle": "H–H 1.01 Å", "log10_prefactor": 13.5}, {"step": "H2* → H2(g)", "times": "1/2", "rev-vdW-DF2": [0.28, 0.28, 11.8, 12.1, 12.3], "r²SCAN+rVV10": [0.3, 0.3, 11.5, 11.9, 12.2], "optB88-vdW": [0.27, 0.27, 11.9, 12.2, 12.4], "RPBE": [0.09, 0.09, 13.0, 13.1, 13.1], "log10_prefactor": 14.6}]}, {"dose": "Al(CH3)2Cl", "sum": "2 Al(acac)* + Sc(CH3C(O)CHC(CH2)O)* + 3 [Al(CH3)2Cl]2(g) → Al3Sc(s) + 3 Al(acac)Cl2(g) + 2 Al* + 35/2 H2(g) + 6 C2*", "steps": [{"step": "[Al(CH3)2Cl]2(g) → 2 Al(CH3)2Cl*", "times": "3", "rev-vdW-DF2": [-1.58, 0.0, 4.4, 2.6, 1.0], "r²SCAN+rVV10": [-1.56, 0.0, 4.7, 3.8, 2.2], "optB88-vdW": [-1.63, 0.0, 4.5, 3.0, 1.4], "RPBE": [-0.25, 0.0, -0.7, -2.5, -3.8]}, {"step": "Al(CH3)2Cl* → Al(CH3)Cl* + CH3*", "times": "6", "rev-vdW-DF2": [-0.13, 0.44, 7.6, 8.4, 8.9], "r²SCAN+rVV10": [-0.2, 0.39, 8.2, 8.9, 9.3], "optB88-vdW": [-0.08, 0.5, 7.0, 7.9, 8.5], "RPBE": [-0.05, 0.58, 6.2, 7.2, 8.0], "bonds_at_the_saddle": "Al–C 2.36 Å", "log10_prefactor": 12.3}, {"step": "Al(CH3)Cl* → Al(CH3)* + Cl*", "times": "6", "rev-vdW-DF2": [0.03, 0.2, 10.8, 11.2, 11.4], "r²SCAN+rVV10": [-0.02, 0.19, 10.9, 11.2, 11.5], "optB88-vdW": [0.04, 0.2, 10.8, 11.2, 11.5], "RPBE": [0.07, 0.16, 11.2, 11.5, 11.7], "bonds_at_the_saddle": "Al–Cl 3.18 Å", "log10_prefactor": 12.9}, {"step": "Al(CH3)* → Al* + CH3*", "times": "6", "rev-vdW-DF2": [0.27, 1.21, 1.0, 3.1, 4.7], "r²SCAN+rVV10": [0.29, 1.36, -0.7, 1.8, 3.5], "optB88-vdW": [0.29, 1.19, 1.2, 3.3, 4.8], "RPBE": [0.53, 1.39, -0.9, 1.6, 3.3], "bonds_at_the_saddle": "Al–C 3.01 Å", "log10_prefactor": 13.8}, {"step": "CH3* → CH2* + H*", "times": "12", "rev-vdW-DF2": [-0.32, 0.99, 3.8, 5.4, 6.5], "r²SCAN+rVV10": [-0.38, 1.02, 3.5, 5.1, 6.3], "optB88-vdW": [-0.34, 1.04, 3.2, 4.9, 6.1], "RPBE": [-0.17, 1.11, 2.5, 4.3, 5.6], "bonds_at_the_saddle": "C–H 1.59 Å", "log10_prefactor": 14.1}, {"step": "CH2* → CH* + H*", "times": "12", "rev-vdW-DF2": [0.47, 1.29, 1.1, 3.2, 4.7], "r²SCAN+rVV10": [0.41, 1.38, 0.0, 2.3, 4.0], "optB88-vdW": [0.41, 1.29, 1.0, 3.2, 4.7], "RPBE": [0.58, 1.33, 0.6, 2.8, 4.4], "bonds_at_the_saddle": "C–H 1.71 Å", "log10_prefactor": 14.5}, {"step": "2 CH* → C2H2*", "times": "6", "rev-vdW-DF2": [-0.45, 0.61, 6.1, 7.3, 8.1], "r²SCAN+rVV10": [-0.24, 0.81, 3.9, 5.5, 6.5], "optB88-vdW": [-0.34, 0.67, 5.4, 6.7, 7.6], "RPBE": [-0.64, 0.54, 6.8, 7.9, 8.6], "bonds_at_the_saddle": "C–C 2.39 Å", "log10_prefactor": 12.6}, {"step": "C2H2* → CHC* + H*", "times": "6", "rev-vdW-DF2": [0.38, 1.45, -0.4, 2.0, 3.7], "r²SCAN+rVV10": [0.25, 1.52, -1.2, 1.4, 3.2], "optB88-vdW": [0.35, 1.47, -0.7, 1.8, 3.5], "RPBE": [0.59, 1.52, -1.3, 1.3, 3.1], "bonds_at_the_saddle": "C–H 1.57 Å", "log10_prefactor": 14.7}, {"step": "CHC* → C2* + H*", "times": "6", "rev-vdW-DF2": [-0.21, 0.88, 5.0, 6.4, 7.5], "r²SCAN+rVV10": [-0.19, 1.01, 3.7, 5.4, 6.5], "optB88-vdW": [-0.26, 0.89, 4.9, 6.4, 7.4], "RPBE": [-0.07, 0.99, 3.9, 5.5, 6.7], "bonds_at_the_saddle": "C–H 1.58 Å", "log10_prefactor": 14.2}, {"step": "Sc(CH3C(O)CHC(CH2)O)* + H* → Sc(acac)*", "rev-vdW-DF2": [0.04, 0.83, 4.1, 5.6, 6.7], "r²SCAN+rVV10": [0.03, 0.89, 3.4, 5.1, 6.3], "optB88-vdW": [0.05, 0.84, 3.9, 5.5, 6.6], "RPBE": [-0.51, 0.69, 5.5, 6.8, 7.7], "bonds_at_the_saddle": "C–H 1.49 Å", "log10_prefactor": 12.9}, {"step": "Sc(acac)* → Sc* + acac*", "rev-vdW-DF2": [1.34, 1.82, -6.4, -3.1, -0.8], "r²SCAN+rVV10": [1.44, 2.01, -8.4, -4.8, -2.2], "optB88-vdW": [1.34, 1.81, -6.2, -3.0, -0.6], "RPBE": [1.9, 2.52, -13.9, -9.2, -6.0], "bonds_at_the_saddle": "Sc–C 3.76 Å", "log10_prefactor": 12.9}, {"step": "Al* + acac* → Al(acac)*", "values": "as above"}, {"step": "Al(acac)* + Cl* → Al(acac)Cl*", "times": "3", "rev-vdW-DF2": [-0.15, 0.21, 10.3, 10.7, 10.9], "r²SCAN+rVV10": [-0.17, 0.28, 9.5, 10.1, 10.4], "optB88-vdW": [-0.18, 0.17, 10.7, 11.0, 11.2], "RPBE": [0.11, 0.25, 9.8, 10.3, 10.6], "bonds_at_the_saddle": "Al–Cl 3.21 Å", "log10_prefactor": 12.5}, {"step": "Al(acac)Cl* + Cl* → Al(acac)Cl2*", "times": "3", "rev-vdW-DF2": [-0.2, 0.14, 10.7, 10.9, 11.0], "r²SCAN+rVV10": [-0.23, 0.18, 10.3, 10.6, 10.7], "optB88-vdW": [-0.3, 0.07, 11.5, 11.5, 11.6], "RPBE": [0.17, 0.54, 6.4, 7.4, 8.0], "bonds_at_the_saddle": "Al–Cl 3.07 Å", "log10_prefactor": 12.1}, {"step": "Al(acac)Cl2* → Al(acac)Cl2(g)", "times": "3", "rev-vdW-DF2": [1.88, 1.88, -0.7, 2.8, 5.1], "r²SCAN+rVV10": [1.92, 1.92, -1.0, 2.5, 4.9], "optB88-vdW": [2.04, 2.04, -2.3, 1.4, 4.0], "RPBE": [-0.1, 0.0, 13.0, 13.1, 13.1], "log10_prefactor": 19.3}, {"step": "2 H* → H2*", "times": "35/2", "values": "as above"}, {"step": "H2* → H2(g)", "times": "35/2", "values": "as above"}, {"step": "Sc* → Sc(s)", "reaction_energy_eV": {"rev-vdW-DF2": -0.43, "r²SCAN+rVV10": -0.4, "optB88-vdW": -0.45, "RPBE": -0.41}}, {"step": "1/3 Sc(s) + Al* → 1/3 Al3Sc(s)", "times": "3", "reaction_energy_eV": {"rev-vdW-DF2": -0.69, "r²SCAN+rVV10": -0.7, "optB88-vdW": -0.63, "RPBE": -0.69}}]}, {"dose": "H2", "sum": "8 H2(g) + 6 C2* → 4 CH3CCH(g)", "steps": [{"step": "H2(g) → H2*", "times": "8", "rev-vdW-DF2": [-0.28, 0.0, 5.8, 5.7, 5.7], "r²SCAN+rVV10": [-0.3, 0.0, 5.8, 5.7, 5.7], "optB88-vdW": [-0.27, 0.0, 5.8, 5.7, 5.7], "RPBE": [-0.09, 0.0, 4.9, 5.0, 5.1]}, {"step": "H2* → 2 H*", "times": "8", "note": "Its top is the highest of several saddles.", "rev-vdW-DF2": [-0.59, 0.46, 8.2, 8.9, 9.3], "r²SCAN+rVV10": [-0.71, 0.43, 8.6, 9.2, 9.6], "optB88-vdW": [-0.6, 0.5, 7.8, 8.5, 9.1], "RPBE": [-0.52, 0.52, 7.7, 8.4, 8.9], "bonds_at_the_saddle": "H–H 1.01 Å", "log10_prefactor": 12.9}, {"step": "C2* + H* → CHC*", "times": "6", "rev-vdW-DF2": [0.21, 1.09, 1.6, 3.6, 5.0], "r²SCAN+rVV10": [0.19, 1.19, 0.6, 2.8, 4.3], "optB88-vdW": [0.26, 1.14, 1.1, 3.2, 4.7], "RPBE": [0.07, 1.06, 1.9, 3.9, 5.3], "bonds_at_the_saddle": "C–H 1.58 Å", "log10_prefactor": 13.2}, {"step": "CHC* + H* → C2H2*", "times": "2", "rev-vdW-DF2": [-0.38, 1.07, 2.3, 4.2, 5.6], "r²SCAN+rVV10": [-0.25, 1.27, 0.1, 2.5, 4.1], "optB88-vdW": [-0.35, 1.12, 1.7, 3.8, 5.2], "RPBE": [-0.59, 0.94, 3.7, 5.4, 6.6], "bonds_at_the_saddle": "C–H 1.57 Å", "log10_prefactor": 13.6}, {"step": "C2H2* → 2 CH*", "times": "2", "rev-vdW-DF2": [0.45, 1.06, 2.5, 4.4, 5.7], "r²SCAN+rVV10": [0.24, 1.05, 2.6, 4.5, 5.8], "optB88-vdW": [0.34, 1.01, 3.1, 4.9, 6.1], "RPBE": [0.64, 1.18, 1.3, 3.3, 4.8], "bonds_at_the_saddle": "C–C 2.39 Å", "log10_prefactor": 13.7}, {"step": "CHC* + H* → CH2C*", "times": "4", "rev-vdW-DF2": [-0.2, 0.81, 4.9, 6.5, 7.6], "r²SCAN+rVV10": [-0.03, 0.98, 3.1, 5.0, 6.3], "optB88-vdW": [-0.19, 0.87, 4.3, 5.9, 7.1], "RPBE": [-0.46, 0.67, 6.5, 7.8, 8.7], "bonds_at_the_saddle": "C–H 1.57 Å", "log10_prefactor": 13.6}, {"step": "CH2C* + CH* → CH2CCH*", "times": "4", "rev-vdW-DF2": [-0.32, 0.65, 5.8, 7.0, 7.8], "r²SCAN+rVV10": [-0.22, 0.78, 4.4, 5.8, 6.8], "optB88-vdW": [-0.2, 0.71, 5.1, 6.5, 7.4], "RPBE": [-0.33, 0.66, 5.6, 6.8, 7.7], "bonds_at_the_saddle": "C–C 2.11 Å", "log10_prefactor": 12.7}, {"step": "CH2CCH* + H* → CH3CCH*", "times": "4", "rev-vdW-DF2": [-0.27, 0.73, 5.5, 6.9, 7.8], "r²SCAN+rVV10": [-0.25, 0.82, 4.6, 6.1, 7.2], "optB88-vdW": [-0.28, 0.76, 5.2, 6.6, 7.6], "RPBE": [-0.5, 0.7, 5.8, 7.1, 8.0], "bonds_at_the_saddle": "C–H 1.71 Å", "log10_prefactor": 13.3}, {"step": "CH3CCH* → CH3CCH(g)", "times": "4", "rev-vdW-DF2": [2.22, 2.22, -5.9, -1.9, 0.8], "r²SCAN+rVV10": [2.37, 2.37, -7.5, -3.2, -0.3], "optB88-vdW": [2.24, 2.24, -6.1, -2.1, 0.7], "RPBE": [1.42, 1.42, 2.5, 5.1, 6.8], "log10_prefactor": 17.6}]}]}, "competing_reactions": {"fastest_steps_of_each_reactant_and_ligand": {"Sc(acac)3*": [{"step": "Sc(acac)3* → Sc(acac)2* + acac*", "values": "as above"}, {"step": "Sc(acac)3* → Sc(CH3C(O)CHC(CH2)O)(acac)2* + H*", "rev-vdW-DF2": [-0.19, 0.7, 5.9, 6.9, 7.6], "r²SCAN+rVV10": [-0.2, 0.69, 6.0, 7.0, 7.7], "optB88-vdW": [-0.16, 0.7, 5.8, 6.8, 7.6], "RPBE": [0.25, 1.12, 1.3, 3.1, 4.4], "bonds_at_the_saddle": "C–H 1.56 Å", "log10_prefactor": 13.0}, {"step": "Sc(acac)3* → Sc(acac)3(g)", "rev-vdW-DF2": [2.92, 2.92, -8.9, -3.4, 0.4], "r²SCAN+rVV10": [3.1, 3.1, -10.8, -5.0, -1.0], "optB88-vdW": [3.14, 3.14, -11.2, -5.3, -1.2], "RPBE": [-0.71, 0.0, 13.0, 13.1, 13.1], "log10_prefactor": 22.3}], "Al(CH3)2Cl*": [{"step": "Al(CH3)2Cl* → Al(CH3)2* + Cl*", "note": "Its lowest proposed path had no saddle. Any further barrier is the height of a pose on that path over the lowest one.", "rev-vdW-DF2": [-0.16, 0.09, 11.3, 11.4, 11.5], "r²SCAN+rVV10": [-0.2, 0.1, 11.2, 11.3, 11.4], "optB88-vdW": [-0.12, 0.13, 10.8, 11.0, 11.2], "RPBE": [-0.07, 0.23, 9.8, 10.2, 10.5], "log10_prefactor": 12.2}, {"step": "Al(CH3)2Cl* → Al(CH3)Cl* + CH3*", "values": "as above"}, {"step": "Al(CH3)2Cl* → Al(CH3)2Cl(g)", "rev-vdW-DF2": [1.43, 1.43, 2.8, 5.3, 7.0], "r²SCAN+rVV10": [1.5, 1.5, 2.1, 4.7, 6.5], "optB88-vdW": [1.48, 1.48, 2.3, 4.9, 6.6], "RPBE": [0.59, 0.59, 11.8, 12.7, 13.1], "log10_prefactor": 17.9}], "H2*": [{"step": "H2* → H2(g)", "values": "as above"}, {"step": "H2* → 2 H*", "values": "as above"}], "acac*": [{"step": "acac* → CH3CCHC(CH3)O* + O*", "rev-vdW-DF2": [-1.69, 0.28, 9.7, 10.2, 10.5], "r²SCAN+rVV10": [-1.82, 0.28, 9.8, 10.2, 10.5], "optB88-vdW": [-1.75, 0.25, 10.0, 10.4, 10.7], "RPBE": [-1.32, 0.64, 5.9, 7.0, 7.8], "bonds_at_the_saddle": "C–O 1.76 Å", "log10_prefactor": 12.6}, {"step": "acac* → CH3C(O)CHC(CH2)O* + H*", "rev-vdW-DF2": [-0.06, 0.77, 5.8, 7.0, 7.8], "r²SCAN+rVV10": [-0.15, 0.78, 5.7, 6.9, 7.7], "optB88-vdW": [-0.1, 0.81, 5.5, 6.7, 7.5], "RPBE": [0.2, 1.09, 2.4, 4.2, 5.4], "bonds_at_the_saddle": "C–H 1.53 Å", "log10_prefactor": 13.8}], "CH3*": [{"step": "CH3* → CH2* + H*", "values": "as above"}, {"step": "CH3* → CH3(g)", "rev-vdW-DF2": [2.17, 2.17, -5.7, -1.9, 0.8], "r²SCAN+rVV10": [2.07, 2.07, -4.6, -1.0, 1.6], "optB88-vdW": [2.15, 2.15, -5.4, -1.6, 1.0], "RPBE": [1.66, 1.66, -0.2, 2.7, 4.6], "log10_prefactor": 17.2}]}, "the_precursor_alone": {"about": "One dose and purge of the precursor on the clean face at 400 °C, in rev-vdW-DF2's simulation.", "gases_given_off_less_taken_up_per_nm2": {"H2(g)": 6.0, "Sc(acac)3(g)": -0.8, "CH3CCH(g)": 0.45, "C2H2(g)": 0.23, "CH3C(O)CHCCH2(g)": 0.0056}, "left_on_each_nm2": {"O*": 4.0, "C2*": 3.9, "C*": 0.48, "Sc(acac)*": 0.26, "Al*": 0.13, "Al(acac)*": 0.077}, "one_of_its_routes": "Sc(acac)3(g) → Sc(acac)* + 2 CH3CCH(g) + 3 H2(g) + 2 C2* + 4 O*", "steps": [{"step": "Sc(acac)3(g) → Sc(acac)3*", "values": "as above"}, {"step": "Sc(acac)3* → Sc(acac)2* + acac*", "values": "as above"}, {"step": "Sc(acac)2* → Sc(acac)* + acac*", "values": "as above"}, {"step": "acac* → CH3CCHC(CH3)O* + O*", "times": "2", "values": "as above"}, {"step": "CH3CCHC(CH3)O* → CH3CCHCCH3* + O*", "times": "2", "rev-vdW-DF2": [-1.7, 0.58, 7.4, 8.4, 9.1], "r²SCAN+rVV10": [-1.81, 0.58, 7.4, 8.4, 9.1], "optB88-vdW": [-1.76, 0.55, 7.7, 8.7, 9.3], "RPBE": [-1.49, 0.68, 6.3, 7.5, 8.4], "bonds_at_the_saddle": "C–O 1.81 Å", "log10_prefactor": 13.5}, {"step": "CH3CCHCCH3* → CH3CCHCCH2* + H*", "times": "2", "rev-vdW-DF2": [0.43, 0.95, 4.1, 5.6, 6.7], "r²SCAN+rVV10": [0.46, 1.02, 3.3, 4.9, 6.1], "optB88-vdW": [0.4, 0.95, 4.0, 5.6, 6.6], "RPBE": [0.52, 1.03, 3.2, 4.9, 6.1], "bonds_at_the_saddle": "C–H 1.73 Å", "log10_prefactor": 13.9}, {"step": "CH3CCHCCH2* → CH2CCHCCH2* + H*", "times": "2", "rev-vdW-DF2": [0.25, 0.86, 5.3, 6.6, 7.6], "r²SCAN+rVV10": [0.2, 0.91, 4.8, 6.2, 7.2], "optB88-vdW": [0.24, 0.88, 5.0, 6.4, 7.4], "RPBE": [0.31, 0.92, 4.6, 6.1, 7.1], "bonds_at_the_saddle": "C–H 1.65 Å", "log10_prefactor": 14.2}, {"step": "CH2CCHCCH2* → CH2CCH* + CH2C*", "times": "2", "rev-vdW-DF2": [0.2, 1.09, 2.6, 4.6, 5.9], "r²SCAN+rVV10": [0.21, 1.2, 1.5, 3.7, 5.2], "optB88-vdW": [0.11, 1.05, 3.1, 5.0, 6.3], "RPBE": [0.19, 1.18, 1.8, 3.9, 5.3], "bonds_at_the_saddle": "C–C 2.13 Å", "log10_prefactor": 14.2}, {"step": "CH2C* → CHC* + H*", "times": "2", "rev-vdW-DF2": [0.2, 1.01, 3.8, 5.5, 6.6], "r²SCAN+rVV10": [0.03, 1.01, 3.8, 5.4, 6.6], "optB88-vdW": [0.19, 1.06, 3.3, 5.0, 6.2], "RPBE": [0.46, 1.13, 2.6, 4.4, 5.7], "bonds_at_the_saddle": "C–H 1.57 Å", "log10_prefactor": 14.4}, {"step": "CHC* → C2* + H*", "times": "2", "values": "as above"}, {"step": "CH2CCH* + H* → CH3CCH*", "times": "2", "values": "as above"}, {"step": "CH3CCH* → CH3CCH(g)", "times": "2", "values": "as above"}, {"step": "2 H* → H2*", "times": "3", "values": "as above"}, {"step": "H2* → H2(g)", "times": "3", "values": "as above"}]}, "by_thermodynamics": {"about": "Each reactant's most favourable overall reaction by itself or with the film, whatever its rate, among the calculated solids and this network's gases, by rev-vdW-DF2's free energy at 300 °C.", "Sc(acac)3": {"reaction": "20/3 Al3Sc(s) + Sc(acac)3(g) → 5 Al4C3(s) + 2 Sc2O3(s) + 11/3 ScH2(s) + 41/6 H2(g)", "electronic energy, and free energy at 200, 300 and 400 °C with each gas at 1 bar, in eV": {"rev-vdW-DF2": [-19.54, -23.54, -23.83, -24.15], "r²SCAN+rVV10": [-22.09, -26.09, -26.38, -26.7], "optB88-vdW": [-23.13, -27.12, -27.42, -27.74], "RPBE": [-10.64, -14.64, -14.93, -15.25]}, "agreement": "The functionals agree on the sign at 300 °C, where they differ by up to 12.49 eV, or 54% of its mean size."}, "Al(CH3)2Cl": {"reaction": "5/9 Al3Sc(s) + Al(CH3)2Cl(g) → 2/3 Al4C3(s) + 1/3 ScCl3(s) + 2/9 ScH2(s) + 25/9 H2(g)", "electronic energy, and free energy at 200, 300 and 400 °C with each gas at 1 bar, in eV": {"rev-vdW-DF2": [-0.65, -1.58, -1.67, -1.76], "r²SCAN+rVV10": [-0.77, -1.71, -1.79, -1.89], "optB88-vdW": [-0.96, -1.89, -1.98, -2.07], "RPBE": [0.68, -0.25, -0.34, -0.44]}, "agreement": "The functionals agree on the sign at 300 °C, where they differ by up to 1.64 eV, or 113% of its mean size."}, "H2": "none"}, "decomposition_in_the_gas": {"method": "Single points in Gaussian bases in our DFT code, on PBE0-D3(BJ) structures, for the single steps that a search with the learned potential OrbMol-v2 found likeliest. Saddles have transition-state theory's rates, and bonds that break without one a ceiling, from rejoining at every collision. The rates are for 10 Pa of the vapour in 100 Pa of N2, and are forward ones alone, so less is lost where the products rejoin. Surfaces, chains and routes of several steps aren't counted, and can be far faster. Against 5 measured rates of silanes' and aluminium alkyls' eliminations at high pressure, the rates were off by a mean factor of 18.1 in ωB97M-V, 19.8 in PBE0-D3(BJ) and 86.0 in r²SCAN-D4. As free-energy barriers, in ωB97M-V, 8 differences between them of over 0.2 eV (0.68 on average) were 29% off, and 100% had the right sign. So ωB97M-V missed our pass mark (tenfold, with differences under 50% off and 85% right in sign). No transition metal's rate was checked, nor the slowing at low pressure. These rates aren't in the simulation.", "Sc(acac)3": {"fastest_at_400_°C": "Sc(acac)3 → Sc(CH3C(O)CHC(CH2)O)(acac) + Hacac", "log10 of a ceiling on the calculated channels' forward rate per second at 200, 300 and 400 °C": {"ωB97M-V": [-12.7, -7.0, -3.0], "PBE0-D3(BJ)": [-10.7, -5.3, -1.6], "r²SCAN-D4": [-11.4, -6.0, -2.1], "ωB97M(2)": [-13.0, -7.3, -3.2]}}, "Al(CH3)2Cl": {"fastest_at_400_°C": "Al(CH3)2Cl → Al(CH3)Cl + CH3", "doubts": ["Some of these results are doubtful; see the notes after them."], "log10 of a ceiling on the calculated channels' forward rate per second at 200, 300 and 400 °C": {"ωB97M-V": [-21.8, -14.8, -9.9], "PBE0-D3(BJ)": [-19.4, -12.7, -8.2], "r²SCAN-D4": [-18.0, -11.5, -7.2], "ωB97M(2)": [-21.3, -14.4, -9.6], "CCSD(T)": [-20.6, -13.8, -9.1]}, "notes_on_the_results": {"doubts": ["The splitting of Al2(CH3)4Cl2 isn't counted as decomposition. In ωB97M-V, 0.942% of the formula units in 10 Pa are single Al(CH3)2Cl at 100 °C, and 100% at 400 °C. The total lacks their reactions with each other, and the oligomers' own channels."]}}, "H2": {"fastest_at_400_°C": "H2 → 2 H", "log10 of a ceiling on the calculated channels' forward rate per second at 200, 300 and 400 °C": {"ωB97M-V": [-39.8, -31.6, -25.8], "PBE0-D3(BJ)": [-38.0, -30.1, -24.5], "r²SCAN-D4": [-39.4, -31.3, -25.6], "ωB97M(2)": [-39.8, -31.6, -25.8], "CCSD(T)": [-40.2, -31.9, -26.1]}}}}, "simulated_growth": {"about": "Simulated every 25 °C. Growth is the metal's atoms a nm² in the last cycle, and counts from 0.15. It's unlimited, as in chemical vapour deposition, if it's over 30 or if a dose of the precursor by itself still deposits over a quarter as much after 200 to 1,900 s of it, on the shared steps, which lack any traps or routes that this cycle's add. That deposit may then still be changing, by tenfold or more. What one reactant deposits otherwise is named at about that share, and etching is a net loss of the metal. Such rates assume an endless supply of gas. Self-limited growth needn't be saturated, since the cycle may clear the residues that stop a reactant by itself. A window is where growth is self-limited, the metal's share of the deposit is within 9 at.% of the film's, the precursor doesn't go on depositing with its residues, and no foreign solid is named. One is named only if it's favoured at the end of every dose (in unlimited growth, of the precursor's), among the elements and the incomplete set of compounds, nearly all binary, that were calculated. The face also has to hold over one atom a nm² of each of its foreign elements, even if only in whole ligands, so a solid may be favoured within a window too. Of several, the one that gains most for each of its atoms is named, though another may be more stable. All four functionals put every checked deposition from a halide, a carbonyl or RuO4 too far uphill, by about half of its enthalpy's mean size, so a lack of growth, or etching, may be false even where they agree.", "doubt": "The precursor's carbon has no sink in the model's main runs, so any that stays shuts the face, and limits the growth by assumption. A lack of deposition by the precursor alone, or a window's upper end, is therefore no sign that it's stable. In the other limit, if its carbon can also become graphite with no barrier, which may be too easy, the precursor alone still stops up to 650 °C in rev-vdW-DF2. Other residues, or fragments that don't reach bare C, can still shut the face, so that is no sign of stability either. ScCl3 leaves as fast as its vapour pressure in the model allows at 325 °C in optB88-vdW. That rate is an upper bound, and the pressure can be several powers of ten off, so any etching, onset or end of growth there is unsure. Up to 400 °C the film is etched as ScCl3 in only some functionals (325 to 400 °C in optB88-vdW; 200 to 400 °C in RPBE), so that may be their error. At 200 °C that gas's vapour pressure is about 1e-9 Pa in rev-vdW-DF2, 1e-12 Pa in r²SCAN+rVV10, 1e-11 Pa in optB88-vdW and 1e4 Pa in RPBE. Near or below the simulated amounts of O*, DFT's layers rebuild the face or react, so their saturation is unsure, and a real face may go on reacting.", "rev-vdW-DF2": {"outcomes": {"50 to 125 °C": "no growth of Al3Sc, with solid Sc2O3 favoured", "150 to 275 °C": "no growth of Al3Sc, with solid C favoured", "300 to 325 °C": "no growth of Al3Sc, with solid C favoured; the co-reactant by itself, from the clean face, goes on depositing its own metal", "350 to 400 °C": "no growth of Al3Sc, with solid Sc2O3 favoured; the co-reactant by itself, from the clean face, goes on depositing its own metal", "425 °C": "etching, with solid Sc2O3 favoured; the co-reactant by itself, from the clean face, goes on depositing its own metal", "450 to 550 °C": "the cycles deposit an excess of the co-reactant's metal, with solid Al2O3 favoured; the co-reactant by itself, from the clean face, goes on depositing its own metal", "575 to 650 °C": "the cycles deposit an excess of the co-reactant's metal, with solid Al2O3 favoured"}, "°C": [100, 150, 200, 250, 300, 350, 400], "Sc in a cycle": [0, 0, 0, 0, 0.0093, -0.0061, -0.081], "Al in a cycle": [0, 0, 0.052, 0.09, 0.028, -0.018, -0.24], "Sc from the precursor alone, with no sink for its carbon": [0, 0, 0, 0, 0, 0, 0], "Sc from the precursor alone, if its residues can form solids, and its carbon graphite, with no barrier": [0, 0, 0, 0, 0, 0.016, 0.012], "atoms from Al(CH3)2Cl alone, in one dose after a long exposure of the clean face": [0, 0, 0, 0, 0.64, 7.8, 30], "still_changing_in_the_last_cycle": "175 to 200, 250 to 375 and 450 °C", "C left in broken ligands by its first dose": [8.2, 8.1, 6.8, 6.8, 6.9, 7.2, 8.4], "at_400_°C_where_the_cycles_give_no_growth": {"left_on_each_nm2": {"O*": 13, "Al*": 5.0, "ScCl3*": 0.2, "C*": 0.19}}}, "r²SCAN+rVV10": {"outcomes": {"50 to 150 °C": "no growth of Al3Sc, with solid Sc2O3 favoured", "175 to 225 °C": "no growth of Al3Sc, with solid C favoured", "250 °C": "no growth of Al3Sc, with solid C favoured; the co-reactant by itself, from the clean face, goes on depositing its own metal", "275 to 375 °C": "the cycles deposit an excess of the co-reactant's metal, with solid C favoured; the co-reactant by itself, from the clean face, goes on depositing its own metal", "400 to 650 °C": "the cycles deposit an excess of the co-reactant's metal, with solid Al2O3 favoured; the co-reactant by itself, from the clean face, goes on depositing its own metal"}, "°C": [100, 150, 200, 250, 300, 350, 400], "Sc in a cycle": [0, 0, 0, 0, 0, 0.007, 0], "Al in a cycle": [0, 0, 0, 0.49, 2.4, 14, 160], "Sc from the precursor alone, with no sink for its carbon": [0, 0, 0, 0, 0, 0, 0.0094], "Sc from the precursor alone, if its residues can form solids, and its carbon graphite, with no barrier": [0, 0, 0, 0, 0, 0, 0.017], "atoms from Al(CH3)2Cl alone, in one dose after a long exposure of the clean face": [0, 0, 0, 0.26, 5.2, 84, 66], "C left in broken ligands by its first dose": [8.2, 8.1, 7.8, 6.7, 6.7, 6.8, 7.1], "at_250_°C_where_the_cycles_give_no_growth": {"left_on_each_nm2": {"Al*": 14, "O*": 4.7, "Al(CH3)*": 2.2, "Sc(acac)*": 0.98}, "most_limiting_step": "The face is still slowly filling with O, of which the doses remove less than they bring."}}, "optB88-vdW": {"outcomes": {"50 to 125 °C": "no growth of Al3Sc, with solid Sc2O3 favoured", "150 to 250 °C": "no growth of Al3Sc, with solid C favoured", "275 °C": "no growth of Al3Sc, with solid Sc2O3 favoured", "300 °C": "no growth of Al3Sc, with solid Sc2O3 favoured; the co-reactant by itself, from the clean face, goes on depositing its own metal", "325 °C": "etching, with solid Sc2O3 favoured; the co-reactant by itself, from the clean face, goes on depositing its own metal", "350 to 400 °C": "etching, with solid C favoured; the co-reactant by itself, from the clean face, goes on depositing its own metal", "425 to 450 °C": "the cycles deposit an excess of the co-reactant's metal, with solid C favoured; the co-reactant by itself, from the clean face, goes on depositing its own metal", "475 to 550 °C": "the cycles deposit an excess of the co-reactant's metal, with solid Al2O3 favoured; the co-reactant by itself, from the clean face, goes on depositing its own metal", "575 to 650 °C": "the cycles deposit an excess of the co-reactant's metal, with solid Al2O3 favoured"}, "°C": [100, 150, 200, 250, 300, 350, 400], "Sc in a cycle": [0, 0, 0, -0.02, -0.03, -0.28, -1.6], "Al in a cycle": [0, 0, 0, -0.06, -0.091, -0.85, -4.9], "Sc from the precursor alone, with no sink for its carbon": [0, 0, 0, 0, 0, 0, 0], "Sc from the precursor alone, if its residues can form solids, and its carbon graphite, with no barrier": [0, 0, 0, 0, 0, 0.019, 0.0071], "atoms from Al(CH3)2Cl alone, in one dose after a long exposure of the clean face": [0, 0, 0, 0.021, 0.67, 6.6, 23], "still_changing_in_the_last_cycle": "250 to 275, 325 and 400 to 425 °C", "C left in broken ligands by its first dose": [8.3, 8.0, 6.9, 6.9, 6.8, 7.2, 8.8], "at_300_°C_where_the_cycles_give_no_growth": {"left_on_each_nm2": {"O*": 4.5, "C2*": 3.7, "ScCl3*": 2.7, "C*": 0.89}}}, "RPBE": {"outcomes": {"50 to 75 °C": "no growth of Al3Sc, with solid ScCl3 favoured", "100 to 150 °C": "no growth of Al3Sc, with solid C favoured", "175 to 200 °C": "etching, with solid C favoured", "225 °C": "etching", "250 to 650 °C": "etching; a dose converts or removes nearly all of the main solid within reach, so the amounts may depend on that assumed depth"}, "°C": [100, 150, 200, 250, 300, 350, 400], "Sc in a cycle": [-0.019, -0.074, -0.74, -3.8, -3.8, -3.8, -3.8], "Al in a cycle": [-0.059, -0.22, -2.2, -11, -11, -11, -11], "Sc from the precursor alone, with no sink for its carbon": [0, 0, 0, 0, 0, 0, 0], "Sc from the precursor alone, if its residues can form solids, and its carbon graphite, with no barrier": [0, 0, 0, 0, 0, 0, 0], "still_changing_in_the_last_cycle": "75 to 100 °C", "where_the_film_loses_almost_only_Al,_which_can't_last": "50 °C", "C left in broken ligands by its first dose": [0, 0, 0, 0, 0, 0, 0], "at_150_°C_where_the_cycles_give_no_growth": {"left_on_each_nm2": {"CH2*": 4.7, "ScCl3*": 0.65, "C2H2*": 0.46, "H*": 0.25}}}, "rev-vdW-DF2, if every adsorbate crowds every other": {"50 to 275 °C": "no growth of Al3Sc, with solid Sc2O3 favoured", "300 °C": "etching, with solid Sc2O3 favoured", "325 to 650 °C": "no growth of Al3Sc, with solid Sc2O3 favoured"}, "rev-vdW-DF2, if a metal atom can join or leave the film with one halogen, as at a kink": {"50 to 125 °C": "no growth of Al3Sc, with solid Sc2O3 favoured", "150 to 275 °C": "no growth of Al3Sc, with solid C favoured", "300 °C": "no growth of Al3Sc, with solid C favoured; the co-reactant by itself, from the clean face, goes on depositing its own metal", "325 °C": "etching, with solid C favoured; the co-reactant by itself, from the clean face, goes on depositing its own metal", "350 to 425 °C": "etching, with solid Sc2O3 favoured; the co-reactant by itself, from the clean face, goes on depositing its own metal", "450 to 550 °C": "the cycles deposit an excess of the co-reactant's metal, with solid Al2O3 favoured; the co-reactant by itself, from the clean face, goes on depositing its own metal", "575 to 650 °C": "the cycles deposit an excess of the co-reactant's metal, with solid Al2O3 favoured"}}, "one_simulated_cycle": {"about": "Cycle 100 of rev-vdW-DF2's simulation at 400 °C, on each nm². Only the largest amounts are given.", "doses": [{"dose": "Sc(acac)3", "gases_given_off_less_taken_up": {"AlCl(g)": 0.15, "H2(g)": 0.018}, "left_after_its_purge": {"O*": 13, "Al*": 4.7, "ScCl3*": 0.15, "C*": 0.14, "C2*": 0.095, "Cl*": 0.076}, "change_in_solids": {"Al3Sc(s)": 0.046}}, {"dose": "Al(CH3)2Cl", "gases_given_off_less_taken_up": {"Al(CH3)2Cl(g)": -59000, "Al(CH3)Cl2(g)": 30000, "Al(CH3)3(g)": 30000, "CH3(g)": 43, "AlCl(g)": 19, "[Al(CH3)2Cl]2(g)": -17, "AlH(CH3)2(g)": 16}, "left_after_its_purge": {"O*": 13, "Al*": 5.9, "ScCl3*": 0.35, "C2*": 0.24, "Cl*": 0.1, "C*": 0.086}, "change_in_solids": {"Al3Sc(s)": -0.28}}, {"dose": "H2", "gases_given_off_less_taken_up": {"AlCl(g)": 0.47, "H2(g)": -0.15, "C2H2(g)": 0.12, "C2H4(g)": 0.012}, "left_after_its_purge": {"O*": 13, "Al*": 5.0, "ScCl3*": 0.2, "C*": 0.19, "Cl*": 0.086, "C2*": 0.055}, "change_in_solids": {"Al3Sc(s)": 0.15}}], "atoms_still_piling_up_in_each_cycle": {"O": 0.0099}}, "simulated_window_up_to_400_°C": {"rev-vdW-DF2": "none", "r²SCAN+rVV10": "none", "optB88-vdW": "none", "RPBE": "none", "agreement": "No functional has one.", "rev-vdW-DF2, if every adsorbate crowds every other": "none", "rev-vdW-DF2, if a metal atom can join or leave the film with one halogen, as at a kink": "none"}}